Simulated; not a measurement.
{"formula": "Mn3Pd20P6", "space_group": "Fm-3m", "property": "orbital make-up of the electronic states", "method": {"name": "r²SCAN, with Löwdin's projections of the states", "program": "our DFT code", "known_error": "In our tests on 61 crystals, our DFT code and VASP agreed within 0.05 eV on a centre and 1 point on a share nine times in ten, but another choice of orbitals often changes a share by 10 to 60% of itself, and typically moves a centre by 0.1 eV, or by 0.3 for an early metal's d and 0.7 for a metal's p."}, "notes": ["Our DFT code projects the states on free atoms' orbitals, made orthogonal by Löwdin's method, and our own script averages over energy, so counts and shares are approximate.", "A shell's centre is the mean energy of the middle 80% of its filled states, over all its element's atoms, and its marks are the means around their 10% and 90% points. Its count includes its share of the bonds, so a formally empty shell has one too.", "Energies are from the Fermi level, and states are counted down to −12 eV, or −17 for P 3p. A shell may have gaps between its marks, so its centre is a mean and needn't be a level. Weight in a distant band can pull a mark far out, and the centre too.", "Densities of states are of both spins, and are converged to about 5%, except beside narrow peaks and in dips. Those at the Fermi level are averaged over about 0.1 eV, so beside a steep edge they take in its tail.", "The rest of the states lies in shells that aren't named, such as most elements' outer s, or in no orbital, as between the atoms. Most metals' empty p shells aren't projected on, so their neighbours' counts and shares take in part of that weight.", "The remaining notes are on the crystal's structure and ground state.", "r²SCAN can give a metal moments that are too large, or that the real one lacks, and can choose the wrong order."], "caution": "The crystal's structure or ground state is in some doubt; see the notes after the results.", "values": {"filled_shells": {"Mn 3d": {"electrons_per_atom": 5.3, "centre_eV": -3.69, "lower_mark_eV": -4.8, "upper_mark_eV": -2.1}, "Pd 4d": {"electrons_per_atom": 9.2, "centre_eV": -3.42, "lower_mark_eV": -5.7, "upper_mark_eV": -1.5}, "P 3p": {"electrons_per_atom": 3.5, "centre_eV": -5.73, "lower_mark_eV": -7.5, "upper_mark_eV": -1.1}}, "states_at_the_fermi_level_per_eV_per_atom": 0.29, "mean_states_per_eV_per_atom_in_ranges_from_the_fermi_level": {"−1.5 to 0 eV": 0.55, "−0.3 to 0 eV": 0.22, "0 to 0.3 eV": 0.34, "0 to 1.5 eV": 0.39}, "shares_at_the_fermi_level_percent": {"Pd 4d": 45, "P 3p": 20, "Mn 3d": 4, "the rest": 31}, "states_at_the_fermi_level_per_eV_per_atom_of_its_element": {"Mn 3d": 0.13, "Pd 4d": 0.19, "P 3p": 0.28}}, "structure": {"cell": {"a": 11.998}, "sites": [["Mn", "4a", 0, 0, 0], ["Mn", "8c", 0.25, 0.25, 0.25], ["Pd", "32f", 0.3819, 0.3819, 0.3819], ["Pd", "48h", 0, 0.1713, 0.1713], ["P", "24e", 0.2649, 0, 0]], "relaxed_in": "r²SCAN", "starting_structure": "a calculated one from the Materials Project"}, "ground_state": {"method": "r²SCAN", "program": "our DFT code", "energy_above_hull_meV_per_atom": 2, "magnetic_order": "ferrimagnetic", "kind_of_order_is_decided_in_this_method": false}, "notes_on_the_results": {"notes": ["Within 1.5 eV of the Fermi level the density of states, per eV and atom and averaged over about 0.1 eV, is highest (1.84) at the lower end of that range. Within 1.5 eV of the Fermi level it is lowest (0.22) at −0.20 eV.", "The remaining notes are on the crystal's structure and ground state.", "The magnetic order is undecided, since the lowest states are too close to rank with confidence."]}, "run_times": {"this_property": ["Our DFT code, r²SCAN single point with density of states (29 atoms, 5×5×5 k-mesh, 10×10×10 k-mesh for the density of states, spin-polarised): 3.2 min on 16 vCPUs (AMD EPYC)."]}}